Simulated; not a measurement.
{"fragment": "CH3CH(CH3)NCCH2", "formula": "C5H9N", "face": "NiAl(110)", "about": "Part of a network of reactions for the thermal atomic layer deposition of NiAl on itself. The slab was cut from the crystal at rev-vdW-DF2's lattice (a = 2.881 Å), and is 6.2 Å thick, with its lowest 50% of atoms held and Al and Ni outermost. In rev-vdW-DF2 it had the lowest surface energy of 8 endings of 5 low-index faces that aren't polar, each in its smallest cell, at chemical potentials midway between those of the film's equilibria with its two neighbouring solids. In rev-vdW-DF2's tests of this slab with Cl, CO and an adatom, a finer k-mesh than the energies' moved an energy of adsorption by up to 0.02 eV (1.2%), a wider cell (where the site was the same) by 0.01 eV (1.1%), and more held layers by 0.04 eV (2.9%), where the percentages are of those energies' mean size.", "method": "Plane-wave PAW DFT. rev-vdW-DF2 made the structures and vibrations, from starts that learned potentials proposed, and r²SCAN+rVV10, optB88-vdW and RPBE are single points on those structures. optB88-vdW is close kin to rev-vdW-DF2, so their agreement shows little, and RPBE has no dispersion, so it binds large fragments too weakly. A star marks what is adsorbed. Each fragment is alone in its cell on a clean face, where a film that grows is crowded and rough. Energies are electronic, with no zero-point energy unless they say so. The slab is Al32Ni32, with its lowest 32 atoms held, in a cell of 0.94 nm² by 25 Å, with a dipole correction. Its k-mesh is 2×2 shifted for structures and 3×3 for energies, which are extrapolated from a Gaussian smearing of 0.2 eV. Each energy had a search for lower electronic states. rev-vdW-DF2's also tested for a magnet, and the other methods have spin only where it found one. Free molecules and solids were relaxed in rev-vdW-DF2 too, in cells and meshes of their own, and each method has one cutoff for them and the slab. Atoms count as bonded within 1.22 times the sum of their covalent radii plus 0.1 Å, and hollows of different stacking aren't told apart. Wavenumbers are with the slab held still, so by the reduced mass the stretch of a bond to one of its atoms is too low, by up to about half where that atom is much the lighter.", "search": "The learned potential PET-MAD relaxed 112 starts, which were made by docking it at random sites. It then tried 96 changes to the lowest. Another learned potential relaxed 144 more starts. DFT relaxed 5 of the proposed structures.", "known_errors": ["Against 9 binding energies of H, O and small molecules on Ru, Rh and Ir, derived from measurements, the mean absolute error was 0.33 eV (29% of the mean size) in rev-vdW-DF2, 0.49 (43%) in r²SCAN+rVV10, 0.33 (29%) in optB88-vdW and 0.29 (25%) in RPBE. In rev-vdW-DF2, all of them were too strong. RPBE's error is mostly that of NH₃ and two alkanes, which it binds too weakly or not at all. In rev-vdW-DF2, 7 differences between them of over 0.2 eV (0.61 on average) were 25% off, and 100% had the right sign. So rev-vdW-DF2 missed our pass mark (0.2 eV and 25%, with differences under 50% off and 85% right in sign). Trends between faces are barely tested. No measured case had a halogen, a precursor or a large ligand, or was on Mo or a compound.", "A random 75 early fragments were searched again, about three times as hard and from another seed. In rev-vdW-DF2 that found a state over 0.1 eV lower (3% of a mean formation energy) in 6 of them, by at most 0.8 eV. The larger ones among them had had about 50 to 65 starts on PET-MAD, where later ones have 112."], "adsorption_energy_eV": {"reaction": "CH3CH(CH3)NCCH2(g) → CH3CH(CH3)NCCH2*", "rev-vdW-DF2": -1.86, "r²SCAN+rVV10": -2.13, "optB88-vdW": -1.87, "RPBE": -0.39, "range": "1.74 eV, 111% of their mean size (0.27 eV without RPBE)", "signs": "agree"}, "formation_energy_eV": {"reaction": "5 CH4(g) + NH3(g) → CH3CH(CH3)NCCH2* + 7 H2(g)", "rev-vdW-DF2": 4.3, "r²SCAN+rVV10": 4.77, "optB88-vdW": 4.21, "RPBE": 6.38, "range": "2.17 eV, 44% of their mean size (0.56 eV without RPBE)", "signs": "agree"}, "desorption": {"about": "Whole, by detailed balance with an ideal gas, assuming that every collision sticks with no barrier, on 15 sites a nm². It may react sooner. The adsorbate's atoms vibrate harmonically on a rigid slab, with imaginary modes and those under 50 cm⁻¹ raised to that, which understates the entropy of what is loosely bound.", "°C": [200, 300, 400], "rev-vdW-DF2_zero_point_change_on_adsorbing_eV": 0.04, "free_energy_of_adsorption_at_10_Pa_eV": {"rev-vdW-DF2": [-0.36, -0.06, 0.25], "r²SCAN+rVV10": [-0.63, -0.33, -0.03], "optB88-vdW": [-0.37, -0.07, 0.23]}, "log10_rate_constant_per_s": {"rev-vdW-DF2": [0.1, 3.4, 5.7], "r²SCAN+rVV10": [-2.8, 1.0, 3.7], "optB88-vdW": [0.0, 3.3, 5.6], "range": [2.9, 2.4, 2.0]}, "unbound_at_this_structure_or_too_weakly_bound_for_a_rate_in": ["RPBE"]}, "in_rev-vdW-DF2": {"bonded": "C to 1 Al; C to 1 Al and 1 Ni; N to 1 Al and 1 Ni", "bonds_to_the_slab_Å": {"C1–Al(s)": [2.2], "C4–Ni(s)": [1.94], "C4–Al(s)": [2.28], "N5–Al(s)": [1.95], "N5–Ni(s)": [2.1]}, "own_bonds_Å": {"C1–C4": 1.42, "C4–N5": 1.39, "N5–C6": 1.5, "C6–C8": 1.53, "C6–C12": 1.53}, "bader_charge_e": -1.31, "bader_charges_e": {"C1": -0.4, "C4": 0.01, "N5": -1.32, "C6": 0.31, "C8": 0.02, "C12": 0.01}, "work_function_eV": {"clean": 4.89, "with_it": 4.17}, "d_band_centre_of_the_bonded_atoms_when_clean_eV": -1.53, "largest_move_of_a_slab_atom_Å": 0.21, "wavenumbers_cm-1": "60 84 104 174 178 206 232 246 263 338 384 399 451 531 647 691 778 798 892 906 929 959 1096 1109 1128 1152 1259 1302 1344 1363 1368 1418 1428 1438 1446 1453 2850 2934 2940 2997 3007 3014 3016 3026 3104", "poses_and_their_eV_above_it_on_the_structures_mesh": [["C to 1 Al; C to 1 Al and 1 Ni; N to 1 Al and 1 Ni", 0.0], ["C to 1 Al; C to 1 Al and 1 Ni; N to 1 Al and 1 Ni", 0.02], ["C to 1 Ni; C to 1 Al and 1 Ni; N to 1 Al and 1 Ni", 0.11]], "structure_Å": "C1 0.00 0.00 2.18; H2 0.33 0.70 2.95; H3 -1.00 -0.42 2.33; C4 0.91 -0.72 1.37; N5 2.30 -0.57 1.44; C6 3.04 -0.34 2.72; H7 4.10 -0.45 2.41; C8 2.73 -1.47 3.71; H9 1.67 -1.43 4.02; H10 3.36 -1.36 4.60; H11 2.93 -2.45 3.25; C12 2.91 1.05 3.35; H13 3.74 1.20 4.05; H14 1.98 1.17 3.92; H15 2.96 1.83 2.58; Al(s) -0.37 0.70 0.13; Ni(s) 0.36 -1.82 -0.13; Al(s) 3.02 -1.71 0.04; Ni(s) 2.30 0.82 -0.14"}, "run_times": ["a search for a fragment's poses with the learned potential PET-MAD (79 atoms): 499 s on 16 vCPUs (AMD EPYC).", "relaxations with a learned potential, and not DFT (79 atoms): 23 s on one shared H100.", "rev-vdW-DF2 relaxation of a slab, 6 runs (64 to 79 atoms): 23 to 114 s each on 16 vCPUs (AMD EPYC).", "rev-vdW-DF2 single point on a slab, with a search for lower electronic states, 3 runs (64 to 79 atoms): 12 to 191 s each on 16 vCPUs (AMD EPYC).", "r²SCAN+rVV10 single point on a slab, with a search for lower electronic states, 2 runs (64 to 79 atoms): 68 to 93 s each on 16 vCPUs (AMD EPYC).", "optB88-vdW single point on a slab, with a search for lower electronic states, 2 runs (64 to 79 atoms): 25 to 35 s each on 16 vCPUs (AMD EPYC).", "RPBE single point on a slab, with a search for lower electronic states, 2 runs (64 to 79 atoms): 17 to 31 s each on 16 vCPUs (AMD EPYC).", "rev-vdW-DF2 force constants of an adsorbate by finite differences in the DFT code, 3 runs (79 atoms): 237 to 469 s each on 16 vCPUs (AMD EPYC)."]}